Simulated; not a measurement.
{"formula": "CsRbBeF4", "space_group": "P2_1/m", "property": "relaxed structure and formation energy", "method": {"name": "r²SCAN", "program": "dft", "known_error": "On oxides and halides in our tests, it missed measured formation enthalpies by 0.07 eV per atom and volumes by 1% on average."}, "notes": ["A learned potential took the relaxation's first steps, and DFT finished it. No distortion of lower symmetry was looked for, except any that an order of spins or orbitals brings, so the crystal may be unstable against one.", "The hull is built from a list of measured and predicted phases of these elements, in the same method. Most of those were relaxed by a learned potential and then loosely by DFT, which in a few left the potential's cell as it was.", "A label such as F1 counts that element's sites, in the structure's order.", "The formation energy is relative to bcc Cs, bcc Rb, hcp Be and F₂ molecules.", "Our list of phases has no other structure of this formula, so none was compared.", "The gap of a halide in r²SCAN is typically 25 to 35% too narrow, by our tests."], "caution": "Some of these results are doubtful; see the notes after them.", "values": {"formation_energy_eV_per_atom": -3.291, "energy_above_hull_meV_per_atom": 20, "cohesive_energy_eV_per_atom": 4.54, "band_gap_eV": 7.45, "gap_is_direct": false, "least_direct_gap_eV": 7.48, "density_g_per_cm3": 3.82, "volume_Å3_per_atom": 18.83, "magnetic_order": "none", "dimensions_of_bonding": 3, "is_polar": false, "nearest_neighbours_Å": {"Be–F": 1.54, "Rb–F": 2.79, "Cs–F": 3.09}, "neighbours": {"Cs": "10 F (8 at 3.09 to 3.17 and 2 at 3.75 Å) and 1 Be at 3.31 Å", "Rb": "9 F at 2.79 to 3.00 Å", "Be": "4 F (1 at 1.54, 2 at 1.55 and 1 at 1.58 Å) [BeF₄ tetrahedron]", "F1": "1 Be at 1.58 Å, 4 Rb (1 at 2.79, 1 at 2.90 and 2 at 2.96 Å) and 1 Cs at 3.14 Å", "F2": "1 Be at 1.54 Å, 1 Rb at 2.79 Å and 3 Cs (2 at 3.14 and 1 at 3.15 Å)", "F3": "1 Be at 1.55 Å, 2 Rb at 2.81 and 3.00 Å and 3 Cs (1 at 3.09, 1 at 3.17 and 1 at 3.75 Å)"}, "shortest_distances_of_other_pairs_Å": {"Rb–Be": 3.13, "Rb–Rb": 3.78}, "lowest_mixture_of_other_formulas": [{"formula": "Cs2BeF4", "space_group": "Pnma", "share_of_atoms": 0.5, "formation_energy_eV_per_atom": -3.312, "structure_is_from": "the Materials Project"}, {"formula": "Rb2BeF4", "space_group": "Pnma", "share_of_atoms": 0.5, "formation_energy_eV_per_atom": -3.31, "structure_is_from": "the Materials Project"}], "energy_above_that_mixture_meV_per_atom": 20}, "structure": {"cell": {"a": 5.691, "b": 5.807, "c": 8.013, "beta": 95.28}, "sites": [["Cs", "2e", 0.2625, 0.25, 0.1236], ["Rb", "2e", 0.7903, 0.25, 0.5162], ["Be", "2e", 0.2904, 0.25, 0.7134], ["F", "2e", 0.2994, 0.25, 0.5171], ["F", "2e", 0.543, 0.25, 0.8018], ["F", "4f", 0.1535, 0.033, 0.7615]], "relaxed_in": "r²SCAN", "before_relaxation": {"source": "a calculated one from the Alexandria database", "space_group": "P2_1/m", "cell": {"a": 5.706, "b": 6.039, "c": 8.222, "beta": 105.18}, "sites": [["Cs", "2e", 0.2456, 0.25, 0.1103], ["Rb", "2e", 0.8089, 0.25, 0.514], ["Be", "2e", 0.366, 0.25, 0.7167], ["F", "2e", 0.3185, 0.25, 0.5169], ["F", "2e", 0.6443, 0.25, 0.8046], ["F", "4f", 0.2419, 0.0383, 0.7678]]}}, "notes_on_the_results": {"notes": ["The crystal's relaxation moved far from the starting structure.", "No moments survive from a start with parallel spins.", "The band gap is indirect, from the zone-boundary point k = (0, 0, 0.5) to Γ. The least direct gap lies at Γ. Here k is in the reciprocal axes of the conventional cell."]}, "run_times": {"relaxation_and_ground_state": ["The learned potential PET-MAD, first guess at the structure, which DFT may not use (14 atoms): 13 s on 4 vCPUs (Intel Xeon).", "r²SCAN single point (14 atoms, 40 k-points, spin-polarised): 34 s on 4 vCPUs (Intel Xeon).", "r²SCAN single point (14 atoms, 160 k-points): 6 s on 16 vCPUs (Intel Xeon).", "r²SCAN relaxation, 2 runs (14 atoms): 7 s (36 k-points, 2 steps) and 41 s (40 k-points, 17 steps) on 16 vCPUs (AMD EPYC).", "r²SCAN single point with band energies (14 atoms, 36 k-points, bands at 96 k-points): 9 s on 16 vCPUs (Intel Xeon).", "r²SCAN single point with band energies (14 atoms, 36 k-points, bands at 10 k-points): 13 s on 4 vCPUs (Intel Xeon).", "Together these used 21 vCPU-minutes."]}}